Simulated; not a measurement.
{"formula": "Na2Co(HPO3)2", "space_group": "P2_12_12_1", "property": "magnetic ordering temperature, exchange couplings and magnons", "method": {"name": "r²SCAN+U (U = 2.3 eV on Co) fit to collinear orders' energies, with a classical Monte Carlo", "program": "The DFT code and UppASD 6.0.2", "known_error": "On oxides and fluorides with a U it was mostly too low, and came within a quarter of the measured ordering temperature for 7 of 9 in our first test but only 1 of 11 in a second, where it gave 0.1 to 2 times the measured one, and it was far too high for a ferromagnetic iodide."}, "notes": ["These values belong to the calculated collinear order, which may well not be the real one, and another order would have others.", "The couplings are from the energies of collinear orders, with the relaxed crystal held. 14 runs were made, in cells of up to 104 atoms. The k-meshes have 15 to 24 points.", "The model leaves out anisotropy, which can hold a collinear order against a small gain.", "The Curie–Weiss temperature is much rougher than an ordering temperature, and can have the wrong sign where couplings compete.", "A coupling's neighbours are the number of such pairs that an atom of its first site has, on average.", "With the same couplings, quantum spins S would have mean-field and Curie–Weiss temperatures (S + 1)/S times as large as these classical ones.", "With a U the couplings and magnons may still be too strong. Classical spins order too low, which can hide that in the temperature.", "The remaining notes are on the crystal's structure and ground state.", "In our tests on oxides, the gap in r²SCAN with a U missed measured ones by 0.5 eV on average, and was about as often too wide as too narrow.", "r²SCAN+U can choose the wrong magnetic order, or give one to a crystal that really has none.", "With a U, an order of the d orbitals can distort a crystal far more than it really does."], "caution": "Some of these results are doubtful; see the notes after them.", "values": {"neel_temperature_K": null, "mean_field_temperature_K": null, "curie_weiss_temperature_K": -13, "model_keeps_the_order": false, "magnon_bandwidth_meV": null, "mean_spins_with_what_they_induce_μB": {"Co": 3.0}, "chief_couplings": [{"pair": "Co–Co", "distance_Å": 5.34, "neighbours": 2, "spins": "opposed", "J_meV": -1.17}, {"pair": "Co–Co", "distance_Å": 5.4, "neighbours": 2, "spins": "parallel", "J_meV": -0.58}, {"pair": "Co–Co", "distance_Å": 5.69, "neighbours": 2, "spins": "parallel", "J_meV": 0.03}, {"pair": "Co–Co", "distance_Å": 5.73, "neighbours": 2, "spins": "parallel", "J_meV": 0.02}, {"pair": "Co–Co", "distance_Å": 6.38, "neighbours": 2, "spins": "opposed", "J_meV": 0.0}, {"pair": "Co–Co", "distance_Å": 8.17, "neighbours": 2, "spins": "opposed", "J_meV": 0.0}]}, "structure": {"cell": {"a": 5.398, "b": 9.114, "c": 12.054}, "sites": [["Na", "4a", 0.2294, 0.0252, 0.4043], ["Na", "4a", 0.2472, 0.4236, 0.2815], ["Co", "4a", 0.2452, 0.1152, 0.1616], ["H", "4a", 0.2408, 0.753, 0.4213], ["H", "4a", 0.2491, 0.7626, 0.0676], ["P", "4a", 0.2348, 0.2501, 0.6838], ["P", "4a", 0.2454, 0.6237, 0.4839], ["O", "4a", 0.0088, 0.5392, 0.4559], ["O", "4a", 0.0178, 0.8203, 0.7943], ["O", "4a", 0.0271, 0.4624, 0.9451], ["O", "4a", 0.0477, 0.6529, 0.2183], ["O", "4a", 0.2403, 0.3305, 0.1055], ["O", "4a", 0.2467, 0.9044, 0.2323]], "relaxed_in": "r²SCAN+U (U = 2.3 eV on Co)", "starting_structure": "a measured one from the Crystallography Open Database"}, "ground_state": {"method": "r²SCAN+U", "program": "dft", "energy_above_hull_meV_per_atom": 12, "magnetic_order": "antiferromagnetic"}, "notes_on_the_results": {"notes": ["They are fitted to E = −Σ J e·e over pairs of unit vectors, so a positive J favours parallel spins. There are 7 couplings, out to 8.3 Å, which take in those of longer bonds. Of the couplings, 1 is too small to tell from none, and taken as none. The fit misses the energies by 0.00 meV per spin, where those energies span 2.4 meV per spin.", "All of one atom's couplings add up to: Co +1.29 meV. In such a sum each counts as positive where it favours this order. In the model, parallel spins lie 2.3 meV per spin above this order, with the structure held.", "Cooled in UppASD, the model ends in a spiral or canted state, 0.26 meV per spin below this order. That gain is 28.9% of the cooled state's energy. In that state the Co–Co pairs at 5.34 Å that are opposed in this order have a mean cosine of −0.50, and the Co–Co pairs at 5.40 Å that are parallel in this order have a mean cosine of −0.50.", "In a classical Monte Carlo (UppASD) the cooled state orders at 1.3 K, against 7.0 K in mean field. Since that state isn't the collinear order that was calculated, neither of its temperatures is given as a value.", "The remaining notes are on the crystal's structure and ground state.", "The crystal's relaxation began in space group Pnma with 52 atoms in the primitive cell, and didn't keep that symmetry.", "The lowest calculated mixture of competing phases rests on the fitted energy of Co, with which that metal's compounds are usually off by 0.1 eV for each of its atoms, and seldom by over 0.3. Alloys and other metal-rich compounds of Co are left out in r²SCAN+U, and one of them might lower the mixture."]}, "run_times": {"this_property": ["r²SCAN+U single point, 14 runs (spin-polarised): from 28 s (52 atoms, 24 k-points) to 1.7 min (104 atoms, 15 k-points) on 16 vCPUs, summing to 14 min.", "UppASD, classical Heisenberg Monte Carlo temperature scan with the model's ground state (4 spins and 24 couplings per cell, supercells of some thousands of spins): 40 s on 16 vCPUs (AMD EPYC).", "Together these used 4.0 vCPU-hours."]}}